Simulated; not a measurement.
{"formula": "WMoS4", "space_group": "Amm2", "property": "core-level binding energy in X-ray photoemission", "of": {"line": "S 2p3/2"}, "method": {"name": "HSE06 without the valence electrons' spin–orbit coupling, with a core electron taken out of one atom in a supercell of 48 atoms, and the valence electrons relaxed (ΔSCF)", "program": "dft", "known_error": "In our tests without moments, this calculation in HSE06 missed 25 measured lines of B to Ti by 0.45 eV on average, mostly on the low side."}, "notes": ["The hole leaves the supercell charged. The DFT code adds 0.14 eV for its periodic images, with the electrons' permittivity of 5.3 to 13.9 that it gives in r²SCAN.", "Counted from the valence band's top, an energy tells as much of that top as of the atom's charge, and a spectrum that is counted from the Fermi level would lie higher.", "The sites of S are numbered as the structure lists them, and a value without a site is the mean over its atoms.", "The energies are the calculation's own, with no measured line to set their scale. In the supercell, the DFT code's search for a lower state of the electrons was off. Satellites, vibrations and surfaces are left out.", "The remaining notes are on the crystal's structure and ground state.", "The gap in r²SCAN+rVV10 is typically 20 to 30% too narrow, by our tests."], "caution": "The crystal's structure or ground state is in some doubt; see the notes after the results.", "values": {"binding_energy_from_the_valence_band_top_eV": 161.77, "binding_energy_from_the_valence_band_top_by_site_eV": {"S1": 161.74, "S2": 161.81}, "counted_from": "the valence band's top"}, "structure": {"cell": {"a": 3.179, "b": 12.642, "c": 5.488}, "sites": [["W", "2a", 0, 0, 0], ["Mo", "2b", 0.5, 0, 0.4978], ["S", "4d", 0, 0.1233, 0.3319], ["S", "4e", 0.5, 0.1231, 0.8329]], "relaxed_in": "r²SCAN+rVV10", "starting_structure": "a calculated one from the Open Quantum Materials Database"}, "ground_state": {"method": "r²SCAN+rVV10", "program": "dft", "energy_above_hull_meV_per_atom": 3, "magnetic_order": "none"}, "notes_on_the_results": {"notes": ["The same calculation in plain r²SCAN gives a mean of 163.96 eV. Part of that difference is the core's own, and alike in all of the element's crystals.", "The remaining notes are on the crystal's structure and ground state.", "The crystal's relaxation moved far from the starting structure."]}, "run_times": {"this_property": ["HSE06 single point (6 atoms, 64 k-points): 12 s on 16 vCPUs (AMD EPYC).", "r²SCAN DFPT permittivity and Born charges with their ground state (6 atoms, 320 k-points, further k-points of its own for the field's response): 15 s on 16 vCPUs (AMD EPYC).", "pydefect, image-charge correction: 2 s on 4 vCPUs (AMD EPYC).", "HSE06 ΔSCF core-level binding energy from a ground state and a spin-polarised core-hole run, 2 runs (48 atoms, 8 k-points): 13 to 14 min each on 32 vCPUs (AMD EPYC).", "r²SCAN+rVV10 single point (6 atoms, 64 k-points): 6 s on 4 vCPUs (AMD EPYC).", "r²SCAN single point (6 atoms, 64 k-points): 6 s on 4 vCPUs (AMD EPYC).", "r²SCAN ΔSCF core-level binding energy from a ground state and a spin-polarised core-hole run, 2 runs (48 atoms, 8 k-points): 51 to 66 s each on 16 vCPUs (AMD EPYC).", "Together these used 15 vCPU-hours."]}}